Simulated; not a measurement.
{"material": "amorphous SiO₂/largely crystalline HfO₂ with an oxide layer of 75% Zr and 25% Sc", "family": "dipole layers between amorphous silica and largely crystalline hafnia", "design": {"dopant": "Zr", "codopant": "Sc", "share": 25}, "added_cations_1e14_per_cm2": {"Sc": 1.81, "Zr": 5.44}, "method": "Learned potentials made this structure. NEP89 quenched the two films, and PET-MAD relaxed them, and then, with every mass set to 25 u, melted the middle of the stack at 5000 K, held it at 3200 K for 4.5 ps, cooled it to 1400 K in 9 ps and then to 100 K, and relaxed it. r²SCAN at 500 eV (PAW, Γ point, dipole correction) then relaxed it for up to 12 steps, towards 0.12 eV/Å. Atoms tagged 0 stayed where the potentials put them, and those tagged 2 moved as one body. The undoped stacks' and crystalline oxides' values were calculated beforehand in the DFT code, with the same PAW files. A threshold shift is the vacuum step of a blank, which is the same stack with a layer of HfO₂, less this stack's.", "check_against_measurements": "This method missed its check: for six elements, differences between mean shifts were 0.32 V off, where 0.25 was allowed and predicting no change gives 0.44. That supports a large change's direction, and not its size. The other quantities are unchecked. Measured with Sc alone, in other stacks: −0.05 V for a whole film of its oxide, with fixed charge taken out (Adachi et al., ECS Transactions 11(4), 157, 2007). No measured shift was compared for Zr.", "limits": "There is no silicon channel, gate metal or fixed charge, and the layer was put at the interface by hand. The potentials have no explicit long-range electrostatics. PET-MAD's energies favour large dipoles more than r²SCAN's do, so it probably exaggerates differences between layers. The slab's free faces can set its gap. The melt's height is fixed by an assumed volume for each oxide, which the added thickness mostly repeats.", "note": "This is one small glass. Its step scatters from glass to glass by 0.6 to 1.2 V, depending on the layer, so only the mean of many is a prediction. A state's shares are as the DFT code divides it among the atoms, and another division would give other shares.", "zero_of_the_shifts": "The blank only adds HfO₂ to HfO₂, which should shift nothing, yet its vacuum step lies 0.26 ± 0.05 V from that of the stack with no layer, for an unknown cause. So the zero of these shifts is unsure by about that much, and those from the blank were mostly more negative than the measured ones. This layer's mean shift is negative from the blank and positive from the stack with no layer, so the calculation doesn't show which way it moves a threshold.", "threshold_shift_of_all_cells_V": {"mean": -0.095, "standard_error": 0.066, "cells": 127, "mean_from_the_stack_with_no_layer": 0.167}, "r2SCAN": {"vacuum_step_hafnia_less_silica_eV": -1.376, "slab_gap_eV": 4.307, "highest_filled_state_shares": {"O": 0.95, "Si": 0.0, "Hf": 0.04, "Zr": 0.01, "Sc": 0.0}, "lowest_empty_state_shares": {"O": 0.37, "Si": 0.0, "Hf": 0.4, "Zr": 0.2, "Sc": 0.03}, "threshold_shift_V": 0.922, "largest_force_left_eV_per_angstrom": 0.105, "dopants": {"Sc": {"effective_coordination_number": 4.57, "oxygen_bond_angstrom": 2.059, "share_of_its_oxygens_on_Si": 0.1, "share_of_its_oxygens_on_Hf": 0.8}, "Zr": {"effective_coordination_number": 5.38, "oxygen_bond_angstrom": 2.077, "share_of_its_oxygens_on_Si": 0.23, "share_of_its_oxygens_on_Hf": 0.77}}, "Si_O_Si_bridges": 43, "oxygens_on_one_Si": 10, "O_O_bonds": 0}, "structure_from_the_learned_potentials": {"cell_angstrom": [10.5, 10.5, 29.0], "elements": "O O Si Si Si O O O Si O O Si O O Si O Si O Si Si O O O O O Si O Si O O O O Si O Si Si O O Si O O O O Si O O O O O O Si O O Si O O O O O O Si O Si O Si Si O O O Si Si O O O O O O O Hf O O Hf O Hf O Hf Hf O Hf O Hf Hf O O Hf O O O Hf O O O O O O Hf O O Hf O O Hf O O Hf O Hf O Hf O Hf Hf Hf O Hf O Hf O O O Hf O O O O O O O O O Hf O O Hf O Zr O O O Zr O O Zr Zr O O Zr Zr O O Sc O Sc O O O O", "tags": "11100011100110011011101000011110000000100010011110101111001111101011100022111121112122111221121122212221122111211111211112212211121212112211111211111111111111111111111", "positions_angstrom": [[4.977, 8.509, 9.588], [9.663, 0.933, 10.348], [0.859, 6.599, 10.97], [5.177, 0.056, 6.753], [10.236, 8.836, 7.138], [8.065, 0.122, 8.452], [5.487, 3.059, 15.636], [1.426, 2.179, 10.297], [6.327, 2.327, 14.418], [1.141, 4.42, 7.532], [4.697, 5.555, 5.572], [2.807, 5.233, 12.849], [9.582, 3.566, 10.835], [2.021, 5.082, 5.167], [1.091, 3.98, 5.966], [1.412, 7.969, 11.608], [4.742, 9.22, 12.432], [6.965, 6.523, 6.715], [9.157, 10.134, 9.559], [4.752, 4.596, 9.332], [1.214, 6.377, 9.387], [5.476, 10.496, 8.316], [8.168, 6.906, 9.076], [4.266, 1.364, 6.354], [8.49, 2.088, 6.723], [3.159, 6.142, 5.698], [2.283, 10.496, 5.382], [4.972, 10.136, 9.792], [1.618, 5.388, 11.734], [4.321, 4.977, 12.297], [5.076, 6.017, 9.958], [9.384, 10.019, 6.343], [2.674, 8.983, 5.896], [4.204, 9.258, 6.473], [2.622, 1.268, 6.366], [8.585, 3.684, 6.379], [8.774, 4.814, 7.56], [2.877, 6.382, 7.285], [2.229, 0.935, 9.582], [6.706, 0.15, 6.146], [2.934, 7.616, 5.014], [1.292, 8.655, 6.727], [9.27, 1.968, 16.273], [8.154, 0.487, 6.874], [1.854, 2.555, 5.787], [8.633, 9.07, 10.655], [3.156, 4.505, 9.1], [5.457, 9.147, 13.884], [5.248, 3.473, 10.407], [9.471, 7.399, 6.946], [5.5, 3.903, 11.986], [7.084, 4.106, 5.788], [6.98, 7.284, 11.239], [10.433, 2.211, 11.003], [5.584, 10.146, 11.347], [7.004, 4.477, 12.126], [10.009, 3.853, 5.533], [5.543, 4.683, 7.936], [3.235, 9.78, 12.531], [9.712, 6.639, 11.186], [8.429, 7.46, 10.562], [2.765, 6.507, 13.818], [1.752, 9.523, 11.876], [2.164, 1.002, 7.926], [5.464, 7.361, 10.651], [2.068, 5.464, 8.348], [1.622, 10.139, 10.367], [3.789, 0.751, 9.956], [5.334, 2.689, 13.111], [8.352, 6.4, 7.578], [6.032, 5.204, 6.462], [10.206, 9.215, 8.719], [9.335, 3.322, 22.342], [1.829, 10.182, 21.723], [9.635, 1.642, 20.305], [5.085, 3.702, 19.154], [1.281, 2.46, 15.643], [1.298, 4.271, 18.054], [3.272, 8.582, 22.171], [6.975, 0.938, 18.305], [7.57, 9.227, 20.29], [0.227, 8.606, 17.384], [9.914, 8.666, 23.986], [5.895, 3.752, 21.102], [1.86, 1.587, 23.648], [3.041, 1.546, 21.985], [4.654, 10.108, 15.534], [4.947, 5.68, 21.163], [8.818, 3.878, 12.699], [4.089, 3.364, 22.137], [8.647, 1.403, 22.137], [0.576, 0.069, 20.031], [9.99, 6.909, 18.415], [6.771, 4.738, 22.882], [5.936, 10.324, 21.059], [4.482, 6.542, 18.49], [9.726, 7.016, 22.1], [7.173, 7.729, 23.912], [5.897, 6.602, 22.961], [1.802, 9.861, 18.348], [9.84, 10.157, 21.846], [1.465, 3.538, 21.848], [1.941, 8.634, 23.801], [6.814, 1.963, 21.35], [8.736, 8.449, 16.523], [0.586, 6.908, 23.561], [1.683, 6.798, 21.863], [1.95, 1.707, 20.282], [5.8, 7.154, 19.963], [2.447, 5.043, 20.082], [1.852, 5.013, 23.871], [5.089, 1.787, 18.359], [0.755, 10.228, 16.014], [2.516, 3.868, 13.679], [8.923, 1.55, 18.14], [3.096, 8.1, 20.241], [8.68, 5.226, 22.102], [7.357, 6.877, 21.487], [0.693, 3.35, 19.768], [7.285, 7.037, 18.591], [1.064, 6.784, 19.823], [2.984, 5.158, 22.162], [0.472, 3.37, 23.542], [3.347, 1.069, 15.197], [8.342, 8.525, 22.508], [9.856, 1.405, 23.829], [7.504, 9.083, 18.218], [10.139, 5.168, 20.319], [0.397, 8.597, 19.941], [7.34, 10.319, 22.505], [3.415, 4.75, 18.267], [9.876, 5.196, 23.882], [9.777, 4.973, 14.063], [5.357, 8.374, 21.724], [7.536, 4.644, 20.28], [1.954, 7.242, 17.956], [3.902, 6.749, 23.223], [4.268, 0.006, 22.409], [4.629, 1.158, 20.128], [9.42, 10.059, 18.375], [8.676, 5.469, 18.706], [3.415, 2.696, 17.476], [9.35, 3.51, 18.485], [0.648, 10.255, 23.435], [7.939, 7.448, 14.132], [9.276, 6.516, 15.202], [6.299, 9.288, 16.549], [3.538, 8.507, 16.162], [0.825, 10.221, 12.981], [7.501, 9.225, 14.832], [10.307, 2.185, 12.682], [0.581, 1.666, 18.292], [0.025, 0.883, 14.364], [3.553, 8.61, 18.287], [6.28, 0.768, 14.873], [3.247, 5.038, 16.261], [2.051, 0.98, 17.003], [3.433, 3.184, 15.249], [0.537, 7.359, 15.716], [4.081, 0.18, 17.516], [10.363, 3.63, 16.565], [4.593, 7.69, 11.96], [2.514, 6.848, 15.658], [8.877, 10.413, 14.253], [7.825, 2.745, 14.015], [8.852, 5.197, 16.668], [5.428, 9.035, 19.152]]}, "structure_after_r2SCAN": {"cell_angstrom": [10.5, 10.5, 29.0], "elements": "O O Si Si Si O O O Si O O Si O O Si O Si O Si Si O O O O O Si O Si O O O O Si O Si Si O O Si O O O O Si O O O O O O Si O O Si O O O O O O Si O Si O Si Si O O O Si Si O O O O O O O Hf O O Hf O Hf O Hf Hf O Hf O Hf Hf O O Hf O O O Hf O O O O O O Hf O O Hf O O Hf O O Hf O Hf O Hf O Hf Hf Hf O Hf O Hf O O O Hf O O O O O O O O O Hf O O Hf O Zr O O O Zr O O Zr Zr O O Zr Zr O O Sc O Sc O O O O", "tags": "11100011100110011011101000011110000000100010011110101111001111101011100022111121112122111221121122212221122111211111211112212211121212112211111211111111111111111111111", "positions_angstrom": [[4.857, 8.517, 9.558], [9.641, 0.934, 10.337], [0.78, 6.607, 10.919], [5.177, 0.056, 6.753], [10.236, 8.836, 7.138], [8.065, 0.122, 8.452], [5.299, 3.093, 15.49], [1.378, 2.199, 10.282], [6.174, 2.329, 14.312], [1.141, 4.42, 7.532], [4.697, 5.555, 5.572], [2.709, 5.208, 12.776], [9.496, 3.578, 10.779], [2.021, 5.082, 5.167], [1.091, 3.98, 5.966], [1.326, 7.975, 11.565], [4.63, 9.191, 12.397], [6.965, 6.523, 6.715], [9.151, 10.131, 9.551], [4.73, 4.6, 9.303], [1.181, 6.392, 9.349], [5.476, 10.496, 8.316], [8.114, 6.918, 9.062], [4.266, 1.364, 6.354], [8.49, 2.088, 6.723], [3.159, 6.142, 5.698], [2.283, 10.496, 5.382], [4.91, 10.141, 9.773], [1.512, 5.387, 11.683], [4.214, 4.939, 12.215], [5.043, 6.02, 9.931], [9.384, 10.019, 6.343], [2.674, 8.983, 5.896], [4.204, 9.258, 6.473], [2.622, 1.268, 6.366], [8.585, 3.684, 6.379], [8.774, 4.814, 7.56], [2.877, 6.382, 7.285], [2.2, 0.96, 9.577], [6.706, 0.15, 6.146], [2.934, 7.616, 5.014], [1.292, 8.655, 6.727], [9.061, 1.962, 16.18], [8.154, 0.487, 6.874], [1.854, 2.555, 5.787], [8.604, 9.076, 10.64], [3.133, 4.504, 9.109], [5.316, 9.11, 13.855], [5.23, 3.455, 10.338], [9.471, 7.399, 6.946], [5.419, 3.892, 11.911], [7.084, 4.106, 5.788], [6.898, 7.339, 11.203], [10.374, 2.241, 10.963], [5.503, 10.112, 11.336], [6.903, 4.514, 12.09], [10.009, 3.853, 5.533], [5.543, 4.683, 7.936], [3.132, 9.763, 12.535], [9.637, 6.639, 11.157], [8.359, 7.474, 10.545], [2.693, 6.471, 13.759], [1.658, 9.525, 11.845], [2.164, 1.002, 7.926], [5.384, 7.376, 10.612], [2.068, 5.464, 8.348], [1.597, 10.155, 10.345], [3.761, 0.783, 9.95], [5.255, 2.633, 12.959], [8.352, 6.4, 7.578], [6.032, 5.204, 6.462], [10.206, 9.215, 8.719], [9.096, 3.337, 22.235], [1.59, 10.197, 21.616], [9.397, 1.666, 20.204], [4.854, 3.712, 19.065], [1.068, 2.474, 15.561], [1.046, 4.28, 17.954], [3.032, 8.598, 22.065], [6.735, 0.985, 18.214], [7.334, 9.248, 20.191], [0.012, 8.623, 17.271], [9.674, 8.681, 23.88], [5.666, 3.768, 21.016], [1.62, 1.602, 23.541], [2.801, 1.561, 21.878], [4.455, 10.117, 15.45], [4.703, 5.693, 21.072], [8.705, 3.877, 12.639], [3.85, 3.379, 22.031], [8.407, 1.418, 22.03], [0.338, 0.075, 19.926], [9.755, 6.937, 18.313], [6.531, 4.753, 22.776], [5.7, 10.336, 20.967], [4.238, 6.539, 18.389], [9.486, 7.031, 21.994], [6.933, 7.744, 23.806], [5.658, 6.617, 22.855], [1.578, 9.882, 18.267], [9.601, 10.172, 21.74], [1.225, 3.553, 21.742], [1.701, 8.649, 23.695], [6.575, 1.978, 21.241], [8.533, 8.456, 16.418], [0.347, 6.924, 23.455], [1.444, 6.813, 21.756], [1.711, 1.725, 20.175], [5.549, 7.157, 19.857], [2.215, 5.069, 19.975], [1.613, 5.028, 23.764], [4.857, 1.795, 18.284], [0.563, 10.232, 15.931], [2.388, 3.835, 13.573], [8.691, 1.565, 18.04], [2.888, 8.109, 20.14], [8.44, 5.241, 21.996], [7.113, 6.9, 21.383], [0.435, 3.354, 19.666], [7.046, 7.042, 18.491], [0.826, 6.788, 19.713], [2.744, 5.174, 22.056], [0.232, 3.386, 23.436], [3.147, 1.086, 15.136], [8.103, 8.54, 22.401], [9.616, 1.42, 23.723], [7.284, 9.074, 18.127], [9.891, 5.185, 20.216], [0.187, 8.601, 19.863], [7.1, 10.334, 22.399], [3.187, 4.75, 18.185], [9.637, 5.211, 23.776], [9.631, 4.946, 14.049], [5.117, 8.389, 21.618], [7.287, 4.668, 20.171], [1.718, 7.276, 17.839], [3.662, 6.764, 23.116], [4.028, 0.022, 22.303], [4.38, 1.168, 20.039], [9.192, 10.067, 18.278], [8.444, 5.492, 18.596], [3.191, 2.701, 17.398], [9.099, 3.524, 18.37], [0.408, 10.27, 23.329], [7.785, 7.498, 14.011], [9.077, 6.546, 15.1], [6.105, 9.331, 16.469], [3.365, 8.5, 16.076], [0.701, 10.209, 12.93], [7.33, 9.259, 14.75], [10.211, 2.213, 12.637], [0.34, 1.676, 18.198], [-0.145, 0.886, 14.279], [3.324, 8.63, 18.19], [6.09, 0.777, 14.784], [3.018, 5.033, 16.186], [1.829, 1.005, 16.933], [3.234, 3.186, 15.184], [0.34, 7.382, 15.601], [3.859, 0.187, 17.426], [10.115, 3.654, 16.437], [4.485, 7.667, 11.913], [2.315, 6.852, 15.575], [8.697, 10.445, 14.13], [7.688, 2.743, 13.942], [8.625, 5.236, 16.571], [5.203, 9.03, 19.04]]}, "run_times": ["melt and quench of 2 cells with the learned potential PET-MAD, 64 runs (167 atoms): 2,352 to 5,204 s each on 4 vCPUs (AMD EPYC, Intel Xeon).", "r²SCAN relaxation, 128 runs (167 atoms): 99 to 1,208 s each on 16 vCPUs (AMD EPYC, Intel Xeon).", "HSE06 single point, 4 runs (167 atoms): 460 to 646 s each on 16 vCPUs (AMD EPYC)."]}